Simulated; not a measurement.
{"formula": "C10H8Cl2N2S2Sn", "space_group": "C2/c", "property": "orbital make-up of the electronic states", "method": {"name": "r²SCAN+rVV10, with Löwdin's projections of the states", "program": "our DFT code", "known_error": "In our tests on 61 crystals, our DFT code and VASP agreed within 0.05 eV on a centre and 1 point on a share nine times in ten, but another choice of orbitals often changes a share by 10 to 60% of itself, and typically moves a centre by 0.1 eV, or by 0.3 for an early metal's d and 0.7 for a metal's p."}, "notes": ["Our DFT code projects the states on free atoms' orbitals, made orthogonal by Löwdin's method, and our own script averages over energy, so counts and shares are approximate.", "A shell's centre is the mean energy of the middle 80% of its filled states, over all its element's atoms, and its marks are the means around their 10% and 90% points. Its count includes its share of the bonds, so a formally empty shell has one too.", "Energies are from the valence-band top, and states are counted down to −12 eV, or −17 for Sn 5s. A shell may have gaps between its marks, so its centre is a mean and needn't be a level. Weight in a distant band can pull a mark far out, and the centre too.", "The shares of the highest filled and the lowest empty state are means over any states that are degenerate with them. Those within 0.3 eV can differ, since a flatter band nearby can outweigh that state.", "The rest of the states lies in shells that aren't named, such as most elements' outer s, or in no orbital, as between the atoms.", "These states are calculated without spin–orbit coupling, which would split Sn 5p.", "The remaining notes are on the crystal's structure and ground state.", "In a crystal of molecules, the gap in r²SCAN+rVV10 was typically 35 to 45% narrower than by G₀W₀ in our tests."], "caution": "Some of these results are doubtful; see the notes after them.", "structure": {"cell": {"a": 6.236, "b": 12.81, "c": 16.393, "beta": 100.11}, "sites": [["N", "8f", 0.052, 0.0092, 0.1613], ["H", "8f", 0.0612, 0.1983, 0.5217], ["H", "8f", 0.1388, 0.429, 0.8092], ["H", "8f", 0.1505, 0.4226, 0.5052], ["H", "8f", 0.1972, 0.3025, 0.9264], ["Sn", "4e", 0, 0.8803, 0.25], ["C", "8f", 0.0286, 0.1452, 0.4694], ["C", "8f", 0.146, 0.0092, 0.3882], ["C", "8f", 0.1739, 0.1446, 0.0825], ["C", "8f", 0.191, 0.0776, 0.4552], ["C", "8f", 0.2083, 0.0753, 0.148], ["S", "8f", 0.1745, 0.4182, 0.1409], ["Cl", "8f", 0.1919, 0.2457, 0.6806]], "relaxed_in": "r²SCAN+rVV10", "starting_structure": "a measured one from the Crystallography Open Database"}, "values": {"filled_shells": {"N 2p": {"electrons_per_atom": 3.6, "centre_eV": -5.22, "lower_mark_eV": -10.5, "upper_mark_eV": -1.8}, "H 1s": {"electrons_per_atom": 0.7, "centre_eV": -6.21, "lower_mark_eV": -10.2, "upper_mark_eV": -3.5}, "Sn 5s": {"electrons_per_atom": 1.1, "centre_eV": -7.9, "lower_mark_eV": -14.5, "upper_mark_eV": -4.8}, "Sn 5p": {"electrons_per_atom": 1.3, "centre_eV": -4.02, "lower_mark_eV": -7.4, "upper_mark_eV": -2.5}, "C 2p": {"electrons_per_atom": 2.7, "centre_eV": -5.2, "lower_mark_eV": -9.8, "upper_mark_eV": -1.7}, "S 3p": {"electrons_per_atom": 4.3, "centre_eV": -2.24, "lower_mark_eV": -5.7, "upper_mark_eV": -0.3}, "Cl 3p": {"electrons_per_atom": 5.5, "centre_eV": -2.22, "lower_mark_eV": -4.2, "upper_mark_eV": -1.5}}, "shares_within_0.3_eV_of_the_valence_band_top_percent": {"S 3p": 55, "C 2p": 37, "N 2p": 5, "Cl 3p": 1, "the rest": 1}, "shares_within_0.3_eV_of_the_conduction_band_bottom_percent": {"Sn 5s": 35, "S 3p": 23, "Cl 3p": 16, "C 2p": 8, "N 2p": 8, "H 1s": 2, "the rest": 9}, "shares_of_the_highest_filled_state_percent": {"S 3p": 58, "C 2p": 34, "N 2p": 5, "Cl 3p": 1, "Sn 5p": 1, "the rest": 1}, "shares_of_the_lowest_empty_state_percent": {"Sn 5s": 33, "S 3p": 22, "Cl 3p": 14, "C 2p": 10, "N 2p": 8, "H 1s": 2, "the rest": 9}}, "ground_state": {"method": "r²SCAN+rVV10", "program": "our DFT code", "energy_above_hull_meV_per_atom": 253, "magnetic_order": "none"}, "notes_on_the_results": {"notes": ["What a shell has below the lowest energy that is counted, as in the 2s bands of N, O and F, is left out, so its count can be short. That limit may run through a band here, so the marks and centres of N 2p and H 1s may depend on it."]}, "run_times": {"this_property": ["Our DFT code, r²SCAN+rVV10 single point with density of states (50 atoms, 75 k-points, 400-point k-mesh for the density of states): 1.7 min on 16 vCPUs (AMD EPYC)."]}}